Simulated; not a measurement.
{"formula": "Mn3Ga2O8", "space_group": "C2/m", "property": "relaxed structure and formation energy", "method": {"name": "r²SCAN+U (U = 1.7 eV on Mn)", "program": "dft", "known_error": "On oxides and halides with a U in our tests, it missed measured formation enthalpies by 0.03 eV per atom and volumes by 1% on average. Its competing phases and elements may have used any of our builds. Put on one zero, their energies agreed within 0.13 meV per atom in nine of ten, but about one magnetic run in fifty ended in another state."}, "notes": ["A learned potential took the relaxation's first steps, and DFT finished it. No distortion of lower symmetry was looked for, except any that an order of spins or orbitals brings, so the crystal may be unstable against one.", "The hull is built from a list of measured and predicted phases of these elements, in the same method. Most of those were relaxed by a learned potential and then loosely by DFT, which in a few left the potential's cell as it was.", "The energies of the metals with a U, and of O₂, F₂ and Cl₂, each have a shift that is fitted to measured formation enthalpies.", "A label such as Mn1 counts that element's sites, in the structure's order.", "The formation energy is relative to Mn's fitted energy, α-Ga and O₂'s fitted energy.", "Our list of phases has no other structure of this formula, so none was compared.", "Its gap is called direct or indirect in the zone of the magnetic cell, which is twice as large as the crystal's primitive cell and folds its bands.", "In our tests on oxides, the gap in r²SCAN with a U missed measured ones by 0.5 eV on average, and was about as often too wide as too narrow.", "r²SCAN+U can choose the wrong magnetic order, or give one to a crystal that really has none."], "caution": "Some of these results are doubtful; see the notes after them.", "values": {"formation_energy_eV_per_atom": -2.024, "energy_above_hull_meV_per_atom": 12, "band_gap_eV": 1.65, "gap_is_direct": false, "least_direct_gap_eV": 1.71, "density_g_per_cm3": 5.08, "volume_Å3_per_atom": 10.86, "magnetic_order": "antiferromagnetic", "kind_of_order_is_decided_in_this_method": true, "net_moment_μB_per_formula_unit": 0.0, "dimensions_of_bonding": 3, "is_polar": false, "nearest_neighbours_Å": {"Ga–O": 1.84, "Mn–O": 1.89}, "neighbours": {"Mn1": "6 O (2 at 1.90 and 4 at 1.91 Å) [MnO₆ octahedron, angles 83 to 97°]", "Mn2": "6 O (2 at 1.89, 2 at 1.92 and 2 at 2.34 Å) [MnO₆ octahedron, uneven bonds, angles 77 to 98°]", "Ga": "5 O (1 at 1.84, 2 at 1.94 and 2 at 2.01 Å) [GaO₅ square pyramid]", "O1": "3 Mn (1 at 1.90 and 2 at 1.92 Å)", "O2": "1 Ga at 1.84 Å and 2 Mn at 1.89 Å", "O3": "2 Mn at 1.91 and 2.34 Å and 2 Ga at 1.94 and 2.01 Å"}, "shortest_distances_of_other_pairs_Å": {"Mn–Mn": 2.77, "Mn–Ga": 2.84, "Ga–Ga": 3.02}, "lowest_mixture_of_other_formulas": [{"formula": "Mn5O8", "space_group": "C2/m", "share_of_atoms": 0.5, "formation_energy_eV_per_atom": -1.976, "structure_is_from": "the Materials Project"}, {"formula": "Ga2O3", "space_group": "C2/m", "share_of_atoms": 0.385, "formation_energy_eV_per_atom": -2.176, "structure_is_from": "the Materials Project"}, {"formula": "MnO2", "space_group": "P4_2/mnm", "share_of_atoms": 0.115, "formation_energy_eV_per_atom": -1.836, "structure_is_from": "the Materials Project"}], "energy_above_that_mixture_meV_per_atom": 12}, "structure": {"cell": {"a": 9.516, "b": 5.592, "c": 5.311, "beta": 92.54}, "sites": [["Mn", "2a", 0, 0, 0], ["Mn", "4h", 0, 0.2524, 0.5], ["Ga", "4i", 0.2942, 0, 0.9292], ["O", "4i", 0.0907, 0, 0.325], ["O", "4i", 0.3928, 0, 0.6389], ["O", "8j", 0.1319, 0.2274, 0.882]], "relaxed_in": "r²SCAN+U (U = 1.7 eV on Mn)", "before_relaxation": {"source": "a calculated one from the Alexandria database", "space_group": "C2/m", "cell": {"a": 9.673, "b": 5.689, "c": 5.393, "beta": 92.82}, "sites": [["Mn", "2a", 0, 0, 0], ["Mn", "4h", 0, 0.2512, 0.5], ["Ga", "4i", 0.295, 0, 0.9271], ["O", "4i", 0.0907, 0, 0.3267], ["O", "4i", 0.3935, 0, 0.6391], ["O", "8j", 0.1326, 0.2269, 0.8816]]}}, "notes_on_the_results": {"notes": ["Through its 6 O, Mn1 shares edges with 4 Mn and 2 Ga, and corners with 4 Ga. Through its 6 O, Mn2 shares edges with 4 Mn, and corners with 6 Ga. Through its 5 O, Ga shares edges with 1 Mn and 2 Ga, and corners with 8 Mn.", "The relaxed crystal is itself among the listed phases, one from Alexandria.", "Occupations of the d shells' natural orbitals, out of 1 for each spin, with U = 1.7 eV on Mn: Mn1, majority 0.99 × 3, 0.52, 0.49 and minority 0.32 × 2, 0.12, 0.11, 0.09; Mn2, majority 0.99 × 3, 0.98, 0.45 and minority 0.26, 0.13, 0.09, 0.07 × 2.", "The electrons with a U may settle in several states, and this is the lowest that a search found in this cell."]}, "run_times": {"relaxation_and_ground_state": ["The learned potential PET-OMat, first guess at the structure, which DFT may not use (13 atoms): 7 s on 4 vCPUs (AMD EPYC).", "r²SCAN+U single point, 10 runs (spin-polarised): from 10 s (13 atoms, 72 k-points, light settings) to 22 s (26 atoms, 32 k-points, light settings) on 4 vCPUs (AMD EPYC), summing to 2.4 min.", "r²SCAN+U single point, 10 runs (spin-polarised): from 7 s (26 atoms, 36 k-points, light settings) to 26 s (26 atoms, 144 k-points) on 16 vCPUs (AMD EPYC), summing to 1.9 min.", "r²SCAN+U search for the lowest filling of the orbitals, 2 runs (spin-polarised, light settings): 11 s (26 atoms, 8 k-points) and 21 s (13 atoms, 18 k-points) on 4 vCPUs (AMD EPYC).", "r²SCAN+U relaxation, 2 runs (spin-polarised): 11 s (13 atoms, 64 k-points, 6 steps) and 15 s (26 atoms, 32 k-points, 5 steps) on 16 vCPUs (AMD EPYC).", "r²SCAN+U single point with band energies, 2 runs (26 atoms, 144 k-points, spin-polarised): 25 s (bands at 36 k-points) and 38 s (bands at 130 k-points) on 16 vCPUs (AMD EPYC).", "Together these used 65 vCPU-minutes."]}}